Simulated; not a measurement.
{"formula": "CsCuBeS2", "space_group": "Cmme", "property": "orbital make-up of the electronic states", "method": {"name": "r²SCAN, with Löwdin's projections of the states", "program": "our DFT code", "known_error": "In our tests on 61 crystals, our DFT code and VASP agreed within 0.05 eV on a centre and 1 point on a share nine times in ten, but another choice of orbitals often changes a share by 10 to 60% of itself, and typically moves a centre by 0.1 eV, or by 0.3 for an early metal's d and 0.7 for a metal's p."}, "notes": ["Our DFT code projects the states on free atoms' orbitals, made orthogonal by Löwdin's method, and our own script averages over energy, so counts and shares are approximate.", "A shell's centre is the mean energy of the middle 80% of its filled states, over all its element's atoms, and its marks are the means around their 10% and 90% points. Its count includes its share of the bonds, so a formally empty shell has one too.", "Energies are from the valence-band top, and states are counted down to −12 eV, or −17 for Cs 5p and S 3p. A shell may have gaps between its marks, so its centre is a mean and needn't be a level. Weight in a distant band can pull a mark far out, and the centre too.", "The shares of the highest filled and the lowest empty state are means over any states that are degenerate with them. Those within 0.3 eV can differ, since a flatter band nearby can outweigh that state.", "The empty d shell of Cs isn't projected on, so the other atoms' shares take in part of that weight.", "These states are calculated without spin–orbit coupling, which would split Cs 5p.", "The remaining notes are on the crystal's structure and ground state.", "r²SCAN puts Cu's and Ag's filled d levels too high, so such a compound's gap is typically 0.6 to 1.1 eV too narrow, and can close."], "caution": "Some of these results are doubtful; see the notes after them.", "structure": {"cell": {"a": 5.564, "b": 13.441, "c": 6.01}, "sites": [["Cs", "4g", 0, 0.25, 0.2377], ["Cu", "4c", 0, 0, 0], ["Be", "4b", 0.25, 0, 0.5], ["S", "8m", 0, 0.0854, 0.6948]], "relaxed_in": "r²SCAN", "starting_structure": "a calculated one, made by putting other elements into a structure from the Materials Project or the Crystallography Open Database and relaxing it with the learned potential PET-OMat"}, "values": {"filled_shells": {"Cs 5p": {"electrons_per_atom": 6.0, "centre_eV": -9.12, "lower_mark_eV": -9.5, "upper_mark_eV": -8.6}, "Cu 3d": {"electrons_per_atom": 9.7, "centre_eV": -1.89, "lower_mark_eV": -3.4, "upper_mark_eV": -1.1}, "S 3p": {"electrons_per_atom": 4.9, "centre_eV": -3.27, "lower_mark_eV": -5.2, "upper_mark_eV": -1.2}}, "shares_within_0.3_eV_of_the_valence_band_top_percent": {"Cu 3d": 62, "S 3p": 25, "the rest": 13}, "shares_within_0.3_eV_of_the_conduction_band_bottom_percent": {"S 3p": 4, "the rest": 95}, "shares_of_the_highest_filled_state_percent": {"Cu 3d": 61, "S 3p": 28, "the rest": 11}, "shares_of_the_lowest_empty_state_percent": {"S 3p": 5, "the rest": 95}}, "ground_state": {"method": "r²SCAN", "program": "our DFT code", "energy_above_hull_meV_per_atom": 17, "magnetic_order": "none"}, "notes_on_the_results": {"notes": ["The highest energy at which Cs 5p holds most of the states is −8.63 eV, and the next band begins 2.80 eV above that.", "The rest of the states lies in shells that aren't named, such as most elements' outer s, or in no orbital, as between the atoms. At the conduction-band bottom it is so large that the named shells are a poor description. Most metals' empty p shells aren't projected on, so their neighbours' counts and shares take in part of that weight."]}, "run_times": {"this_property": ["Our DFT code, r²SCAN single point with density of states (10 atoms, 100 k-points, 1,089-point k-mesh for the density of states): 10 s on 16 vCPUs (AMD EPYC)."]}}